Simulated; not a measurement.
{"formula": "TeO2", "space_group": "P4_12_12", "property": "the gap and the moments in a hybrid functional", "method": {"name": "a hybrid functional, starting from the crystal as relaxed in r²SCAN", "program": "dft", "settings": {"hybrid": "r2SCAN0"}, "run_in": "r²SCAN0", "as_run": ["The DFT code calculated the crystal as relaxed in r²SCAN, with no atom moved, in r²SCAN0, which has 25% exact exchange at every range, with the rest of exchange and correlation from r²SCAN."], "in_general": "Bands and any moments are made self-consistent in the hybrid from the ground state's magnetic order, with atoms held and without spin–orbit coupling. The less a crystal screens, the more exact exchange it needs. In our tests against 125 nonmagnetic solids' measured gaps, HSE06 was mostly nearer where PBE0 gave under 5 eV, which averaged 0.5 too wide. PBE0 was nearer above. Beyond 6.5 eV both fell short. The DFT code gives the levels and the moments, and our own scripts find the band edges among them."}, "notes": ["The DFT code calculated the crystal as relaxed in r²SCAN, with no atom moved, in r²SCAN0, which has 25% exact exchange at every range, with the rest of exchange and correlation from r²SCAN."], "values": {"band_gap_by_r²SCAN0_in_eV": 5.15}, "structure": {"cell": {"a": 4.845, "c": 7.7}, "sites": [["Te", "4a", 0.0299, 0.0299, 0], ["O", "8b", 0.1392, 0.2618, 0.1841]], "relaxed_in": "r²SCAN", "starting_structure": "a measured one from the Crystallography Open Database"}, "notes_on_the_results": {"notes": ["Band gap (r²SCAN0): 5.15 eV, indirect, from a point near k = (0.33, 0, 0) to a point near k = (0.25, 0.25, 0). The least direct gap is 5.21 eV, at a point near k = (0.24, 0.24, 0). r²SCAN's own gap is 3.43 eV, and its least direct gap is 3.50 eV. Here k is in the reciprocal axes of the conventional cell."]}, "run_times": {"this_calculation": ["r²SCAN0 single point with band energies (12 atoms, 32 k-points, bands at 2 k-points): 25 s on 16 vCPUs (AMD EPYC)."]}}